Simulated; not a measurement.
{"formula": "YBiO2S", "space_group": "P3m1", "property": "Raman spectrum", "method": {"name": "harmonic modes at Γ, from force constants, Born charges and Raman tensors by perturbation theory in r²SCAN, with Placzek's formula for a powder's areas at 532 nm and 300 K, off resonance", "program": "The DFT code, with our own scripts for the modes, their symmetries and their areas", "known_error": "In our tests on 40 insulators, half of 110 measured Raman lines were met within 1.4%, and nine in ten within 7%; the line of largest area was the one that is measured strongest in 8 of 10 crystals (whose spectra we took from memory), and no efficiency was set against a measured one."}, "notes": ["Strongest means of largest area. Widths aren't calculated, and a narrow line may stand taller.", "Only a few kinds of bond are examined in naming a mode's motion, so it may also stretch others.", "The vibrations are calculated without spin–orbit coupling, which can shift them with such heavy atoms.", "Stability away from Γ wasn't calculated.", "The remaining notes are on the crystal's structure and ground state.", "Without spin–orbit coupling, the gap in r²SCAN of a compound of Pb, Bi or Po can be far wider than the real one, as it is in PbTe and Bi₂Te₃.", "With spin–orbit coupling a gap in r²SCAN is usually too narrow, so it needn't be nearer the real one than the gap without."], "structure": {"cell": {"a": 3.868, "c": 6.74}, "sites": [["Y", "1a", 0, 0, 0], ["Bi", "1b", "1/3", "2/3", 0.4373], ["O", "1a", 0, 0, 0.3376], ["O", "1b", "1/3", "2/3", 0.0901], ["S", "1c", "2/3", "1/3", 0.733]], "relaxed_in": "r²SCAN", "starting_structure": "a calculated one from the Open Quantum Materials Database"}, "values": {"lines_allowed_by_symmetry": 8, "strongest_line_cm-1": 94, "strongest_line_percent_of_area": 35, "strongest_line_efficiency_1e-9_per_cm_per_sr": 720, "total_efficiency_1e-9_per_cm_per_sr": 2100, "lines": [{"frequency_cm-1": 94, "symmetry": "E", "area_percent_of_strongest": 100, "kinetic_energy_and_motion": "Y 46%, Bi 40%"}, {"frequency_cm-1": 162, "symmetry": "A1", "area_percent_of_strongest": 56, "kinetic_energy_and_motion": "S 45%, Bi 32%, O 17%"}, {"frequency_cm-1": 183, "symmetry": "E", "area_percent_of_strongest": 42, "kinetic_energy_and_motion": "S 73%, Y 24%"}, {"frequency_cm-1": 236, "symmetry": "A1", "area_percent_of_strongest": 6, "kinetic_energy_and_motion": "Y 67%, S 23%"}, {"frequency_cm-1": 314, "symmetry": "E", "area_percent_of_strongest": 21, "kinetic_energy_and_motion": "O 87%; stretches Bi–O"}, {"frequency_cm-1": 385, "symmetry": "E", "area_percent_of_strongest": 20, "kinetic_energy_and_motion": "O 97%; stretches Y–O"}, {"frequency_cm-1": 403, "symmetry": "A1", "area_percent_of_strongest": 20, "kinetic_energy_and_motion": "O 77%, S 21%; stretches Bi–O"}, {"frequency_cm-1": 440, "symmetry": "A1", "area_percent_of_strongest": 24, "kinetic_energy_and_motion": "O 96%; stretches Y–O"}], "optical_modes_by_where_symmetry_allows_them": {"Raman and infrared": "4A1 + 4E"}, "mean_electronic_permittivity": 6.56}, "ground_state": {"method": "r²SCAN", "program": "dft", "energy_above_hull_meV_per_atom": 61, "magnetic_order": "none"}, "notes_on_the_results": {"notes": ["Polar modes are given at their transverse frequencies, with only the Raman area that is scattered within about 15 cm⁻¹ of those. Their longitudinal and oblique waves scatter at other frequencies, up to 531 cm⁻¹, and are left out of the lines, the total and the shares."]}, "run_times": {"this_property": ["r²SCAN DFPT Γ-point phonons, permittivity and Born charges with their ground state (5 atoms, 144 k-points, further k-points of its own for the field's response): 23 s on 4 vCPUs (Intel Xeon).", "r²SCAN DFPT Raman tensors and χ⁽²⁾ with their ground state (5 atoms, 48 k-points, 405-point k-mesh for the density and further k-points of its own for the field's response): 28 s on 16 vCPUs (Intel Xeon).", "Together these used 9.0 vCPU-minutes."]}}